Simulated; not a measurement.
{"title": "H₂O breaking the Si–Ge dimer bond of (*Ge)₂(*GeH)Si(OH), on Si₀.₅Ge₀.₅(100), with OH on each dimer's Si and H on its Ge, on alternate sides of the row, at site 4", "sort": "cleavage of a dimer bond", "process": "chemical etching, by neutral molecules or atoms in a vacuum, with no ions, light or solvent", "equation": "(*Ge)₂(*GeH)Si(OH) + H₂O(g) → (*Ge)₂Si(OH)₂ + *GeH₂", "notation": "A star marks an atom that is bound to the rest of the solid, a dot a dangling bond, and (g) one molecule or atom in the gas.", "surface": "Si₀.₅Ge₀.₅(100), with OH on each dimer's Si and H on its Ge, on alternate sides of the row.", "molecules": ["H₂O, water"], "series": [{"series": "A molecule breaks one of a surface atom's bonds (the proton's relay: none; the surface: Si₀.₅Ge₀.₅(100), with OH on each dimer's Si and H on its Ge, on alternate sides of the row; the site: 4; the bond: to *GeH (a dimer bond); the atom's end groups: (OH); the atom's bonds to the solid: 3)", "what_changes": "the etchant", "here": "H₂O"}, {"series": "A molecule breaks one of a surface atom's bonds (the etchant: H₂O; the surface: Si₀.₅Ge₀.₅(100), with OH on each dimer's Si and H on its Ge, on alternate sides of the row; the site: 4; the bond: to *GeH (a dimer bond); the atom's end groups: (OH); the atom's bonds to the solid: 3)", "what_changes": "the proton's relay", "here": "none"}, {"series": "A molecule breaks one of a surface atom's bonds (the etchant: H₂O; the proton's relay: none; the surface: Si₀.₅Ge₀.₅(100), with OH on each dimer's Si and H on its Ge, on alternate sides of the row; the site: 4; the atom's end groups: (OH); the atom's bonds to the solid: 3; the kind of bond: one to the solid)", "what_changes": "the bond", "here": "to *GeH (a dimer bond)"}, {"series": "A molecule breaks one of a surface atom's bonds (the etchant: H₂O; the proton's relay: none; the atom's end groups: (OH); the atom's bonds to the solid: 3; the kind of bond: one to the solid)", "what_changes": "the surface and its site, and where an atom has unlike bonds the one that breaks", "here": "Si₀.₅Ge₀.₅(100), with OH on each dimer's Si and H on its Ge, on alternate sides of the row; site 4; (*Ge)₂(*GeH)Si(OH); bond to *GeH (a dimer bond)"}], "method": {"slab": "The slab was cut from the bulk crystal, with 7 atomic layers and an H-capped back. The lowest 2 layers and their H are held. The best arrangements from annealing with the learned potential PET-MAD-S were at most 0.01 eV lower in DFT. For this record DFT relaxed all but the 32 held atoms of the slab's 84 (Ge₂₈Si₂₈H₂₄O₄), in a periodic cell of 11.07 by 11.07 Å at 90° (1.22 nm²) that is 25 Å high. The cell's sides and the held atoms' places were set beforehand, with our DFT code, another plane-wave PAW code.", "dft": "Plane-wave PAW DFT in VASP 6.6.1, with a cutoff of 500 eV, a 2×2 mesh of k-points shifted from Γ by 0.5 and 0.5 of a step, Gaussian smearing of 0.01 eV and a dipole correction. Each gas is one molecule in a box, at the same cutoff. The PAW datasets are VASP's Ge_GW, Ge_d, H_GW, O_GW_new and Si, whose projectors are applied in real space on slabs. Of an element's two, the one with the d shell as valence is for its atoms in the bonds that the search named, those that leave, those bound to N, O or F before the step, and a gas's. Structures were converged on r²SCAN+rVV10's own forces, to 0.03 eV/Å unless a doubt says otherwise, by our optimiser, in which a learned potential only chooses the next point. A few later relaxations took BFGS steps instead. Each energy is then a single point from a fresh start, with its total moment held at a whole number. Where a closed shell on a slab had orbitals that polarise easily, or a narrow gap, a start with opposed moments was tried too, and a triplet if that won, if the gap was narrow or, in r²SCAN+rVV10, if one atom had filled and empty levels close together. A molecule with a small gap was tried at other total moments. Other methods began from r²SCAN+rVV10's moments, and on a slab kept an open shell's total. The lowest state is given, and that search can miss a lower one. The values in HSE06-D3(BJ), rev-vdW-DF2 and RPBE are such single points on r²SCAN+rVV10's structures, and not those methods' own minima or saddles. RPBE has no dispersion term, so can put a state that dispersion binds, as it does a large adsorbed molecule, far too high. Short launches in RPBE start each run, seed its spins, and print the charges of r²SCAN+rVV10's orbitals, which they then hold still. Their energies and forces, of which VASP can warn, aren't used. HSE06's exact exchange is on VASP's coarser grid (PRECFOCK = Fast), which by an estimate puts about 1% of such cases off by 0.02 to 0.05 eV, or over 10% of a small value.", "search": "Paths were searched with the potential PET-MAD (PET-MAD-S 1.6, learned from r²SCAN without spin), with D3(BJ) added. From 1 choice of reacting atoms it relaxed 170 poses with the bonds half made, tried to climb from 20 of them to saddles, and drove the bonds from 16 other starts, and found 29 paths, repeats included. 2 of the lowest paths were then tried in DFT. The record gives one that runs downhill from the gas if there is one, and otherwise the lowest, preferring those without side reactions. Each saddle has a negative curvature in DFT, and was followed down on both sides. A lower path, or another reaction altogether, may exist. Any barrier between the gas and the path's start wasn't searched for in DFT. Beside those counts, a second search from 32 new starts, with another learned potential, offered DFT no further path. The lowest product was also sought by a second search, from new starts. DFT also relaxed an adsorbed form that an earlier search had met on this surface, for this step or another. That gave the adsorbed complex.", "clusters": "A value “on a cluster” is the slab's in HSE06-D3(BJ), plus the named method's less HSE06-D3(BJ)'s on H16Ge5O2Si4, which is cut from each structure around the reacting atoms, with H on its 12 cut bonds. A gas is its own cluster. Those runs are PySCF's, all-electron and scalar-relativistic (X2C), with density fitting and no counterpoise correction. The functionals are in x2c-TZVPPall with added diffuse functions, and the VV10 and rVV10 terms are evaluated on densities that were converged without them. Whatever the cluster leaves out, such as most of a molecule's binding by dispersion, stays the hybrid's. As a test of the cut, the change from r²SCAN+rVV10 to HSE06-D3(BJ) in the reaction energy differs by 0.01 eV between cluster and slab, or 1% of that value. In six steps of deposition, ωB97M-V's values on a cluster lay a mean 0.07 eV (6%) from its values on the whole slab in our DFT code, mostly binding more, and 0.19 eV (25%) for one adsorption.", "zero_point_terms": "They are harmonic, from the vibrations of 12 atoms at and around the reacting bonds, with all the others held. DFT's are from central differences of 0.03 Å, which soften the turning of an X–H, so that a free H₂'s or HF's reads up to about 200i cm⁻¹. "}, "known_errors": ["Where 17 saddles from the same search were set against experiments, mostly for small molecules on silicon and metals, r²SCAN+rVV10's energy from the gas was off by 0.38 eV on average (70% of their mean size), and too low in 16. Against seven measured activation energies of eliminations from silanes, halodisilanes and germanes in the gas, r²SCAN+rVV10 with zero-point terms was off by 0.18 eV on average (8%), and missed our mark on the changes between like reactions (0.28 eV off, or about 100% of their mean size). On those molecules ωB97M-V (7%) and CCSD(T) (5%) met our marks. The highest step of one atom's removal didn't predict the measured activation energies of eight whole etches of Si and SiO₂, and missed our mark. Three of those, all by halogens or their atoms, had a stage for which no path to a stable product was found, and the other five were off by 0.8 eV on average (about 80%). These checks, and any counts of repeated searches, are from calculations in our DFT code, another code. The quickest 26 of 28 steps that were searched afresh in both codes had the same sort of outcome, though in one a search found only a part of the path. Their r²SCAN+rVV10 barriers and other energies differed by a mean 0.018 eV (under 2%), and by at most 0.05 eV but for two reaction energies (0.13 and 0.28 eV), whose searches probably found different products. The other 2 weren't compared.", "In a random 44 steps with a whole barrier, a harder search from another seed moved that by a mean 0.04 eV (3%), and lowered no highest saddle by over 0.05 eV, but in two it found only a barrier 0.3 or 0.5 eV (5 or 48%) higher. Of eight with a partial or stray path, it lowered one by 1.05 eV (75% of those barriers' mean). Of 11 with no barrier, it gave a saddle in one. ", "Energies are electronic ones, extrapolated to no smearing, with no zero-point, thermal or entropy terms and no spin–orbit coupling. They hold for this slab and coverage, and the slab's size wasn't varied for this case."], "doubts": ["The alloy is one random arrangement, with each layer half Ge and every dimer Si–Ge, whereas Ge gathers at a real face."], "reacting_bonds": {"mechanism_searched": "The reacting Si atom gains OH, and the Ge atom from which it parts gains H.", "site_and_mechanism": "directly", "bonds_to_form": ["Si53–O85", "Ge50–H86"], "bonds_to_break": ["O85–H86", "Si53–Ge50"]}, "outcome": "One saddle was found on the path.", "values": [{"quantity": "barrier", "definition": "The energy of the saddle less that of the adsorbed complex. The path itself starts 0.10 eV above the latter, and no barrier between those two was calculated.", "eV": {"r²SCAN+rVV10": 1.35, "HSE06-D3(BJ)": 1.41, "rev-vdW-DF2": 1.3, "RPBE": 1.49, "ωB97M-V on a cluster": null}, "agreement": "The slab's 3 methods with dispersion span 0.11 eV, or 8% of r²SCAN+rVV10's value.", "zero_point_term_to_add_eV": {"r²SCAN+rVV10": -0.05}}, {"quantity": "saddle's energy from the gas", "definition": "The energy of the saddle less that of the reactants apart. It's negative where the saddle lies below the gas's level.", "eV": {"r²SCAN+rVV10": 0.67, "HSE06-D3(BJ)": 0.79, "rev-vdW-DF2": 0.66, "RPBE": 1.23, "ωB97M-V on a cluster": 0.78}, "agreement": "The slab's 3 methods with dispersion agree on the sign, and span 0.13 eV, or 19% of r²SCAN+rVV10's value. RPBE, without dispersion, has the same sign as r²SCAN+rVV10.", "zero_point_term_to_add_eV": {"r²SCAN+rVV10": 0.06}}, {"quantity": "reverse barrier", "definition": "The energy of the saddle less that of the path's end.", "eV": {"r²SCAN+rVV10": 1.65, "HSE06-D3(BJ)": 1.61, "rev-vdW-DF2": 1.48, "RPBE": 1.49, "ωB97M-V on a cluster": 1.79}, "agreement": "The slab's 3 methods with dispersion span 0.17 eV, or 10% of r²SCAN+rVV10's value.", "zero_point_term_to_add_eV": {"r²SCAN+rVV10": 0.06}}, {"quantity": "adsorption energy", "definition": "The energy of the adsorbed complex less that of the reactants apart. It's negative where the gas binds, before it reacts. Only places near the reacting sites were searched.", "eV": {"r²SCAN+rVV10": -0.67, "HSE06-D3(BJ)": -0.62, "rev-vdW-DF2": -0.64, "RPBE": -0.26, "ωB97M-V on a cluster": null}, "agreement": "The slab's 3 methods with dispersion agree on the sign, and span 0.05 eV, or 7% of r²SCAN+rVV10's value. RPBE, without dispersion, has the same sign as r²SCAN+rVV10.", "zero_point_term_to_add_eV": {"r²SCAN+rVV10": 0.11}}, {"quantity": "reaction energy", "definition": "The energy of the path's end less that of the reactants apart. It's negative where the step releases energy. The product is the minimum in which this path ends, and may not be the lowest.", "eV": {"r²SCAN+rVV10": -0.98, "HSE06-D3(BJ)": -0.83, "rev-vdW-DF2": -0.82, "RPBE": -0.27, "ωB97M-V on a cluster": -1.0}, "agreement": "The slab's 3 methods with dispersion agree on the sign, and span 0.16 eV, or 16% of r²SCAN+rVV10's value. RPBE, without dispersion, has the same sign as r²SCAN+rVV10.", "zero_point_term_to_add_eV": {"r²SCAN+rVV10": 0.0}}, {"quantity": "reaction energy to the lowest product found", "definition": "The same equation's energy, to the lowest product of a separate search over sites and conformers, which a learned potential proposed and DFT relaxed. No path to that product was calculated. This case's series take this value. Its route or site: directly. In it Ge50 is bonded to H86, H75, Si47 and Si42; Si53 is bonded to O85, O79, Ge45 and Ge46; O85 is bonded to H87 and Si53; H86 is bonded to Ge50.", "eV": {"r²SCAN+rVV10": -1.07, "HSE06-D3(BJ)": -0.91, "rev-vdW-DF2": -0.92, "RPBE": -0.36}, "agreement": "The slab's 3 methods with dispersion agree on the sign, and span 0.16 eV, or 15% of r²SCAN+rVV10's value. RPBE, without dispersion, has the same sign as r²SCAN+rVV10."}], "rate_constants": {"about": "log₁₀ of rates in s⁻¹ over one saddle at one site, by harmonic transition-state theory. Each takes its method's energies, and r²SCAN+rVV10's quantum vibrations of the atoms that the zero-point terms cover, with those under 50 cm⁻¹ raised to that. The spread is that of the methods with dispersion. It isn't the whole error, since tunnelling, other paths, anharmonic motion and the other atoms' entropy are left out. None is given where a barrier is too low for the theory, or from a molecule that the method binds by under 3kT. They haven't been checked against measurements, and aren't rates of growth or etching.", "tables": [{"of": "From the gas over the saddle. It's for a free site and an ideal gas at 1 Torr, and holds while adsorbed molecules mostly desorb again. None is given where they would mostly fill the site.", "rates": [{"celsius": 25, "log10_per_second": {"r²SCAN+rVV10": -10.0, "HSE06-D3(BJ)": -11.9, "rev-vdW-DF2": -9.7, "RPBE": -19.3, "ωB97M-V on a cluster": -11.8}, "spread_in_decades": 2.2}, {"celsius": 250, "log10_per_second": {"r²SCAN+rVV10": -4.8, "HSE06-D3(BJ)": -5.9, "rev-vdW-DF2": -4.6, "RPBE": -10.1, "ωB97M-V on a cluster": -5.8}, "spread_in_decades": 1.3}, {"celsius": 600, "log10_per_second": {"r²SCAN+rVV10": -1.9, "HSE06-D3(BJ)": -2.6, "rev-vdW-DF2": -1.8, "RPBE": -5.1, "ωB97M-V on a cluster": -2.5}, "spread_in_decades": 0.8}]}, {"of": "From the adsorbed complex over the saddle. The molecule can desorb instead, so this doesn't rank gases by how readily they react.", "rates": [{"celsius": 25, "log10_per_second": {"r²SCAN+rVV10": -9.4, "HSE06-D3(BJ)": -10.4, "rev-vdW-DF2": -8.6, "RPBE": -11.7}, "spread_in_decades": 1.8}, {"celsius": 250, "log10_per_second": {"r²SCAN+rVV10": 0.1, "HSE06-D3(BJ)": -0.5, "rev-vdW-DF2": 0.6, "RPBE": -1.2}, "spread_in_decades": 1.1}, {"celsius": 600, "log10_per_second": {"r²SCAN+rVV10": 5.2, "HSE06-D3(BJ)": 4.8, "rev-vdW-DF2": 5.4, "RPBE": null}, "spread_in_decades": 0.6}]}, {"of": "Backwards from the path's end over the saddle.", "rates": [{"celsius": 25, "log10_per_second": {"r²SCAN+rVV10": -16.7, "HSE06-D3(BJ)": -16.0, "rev-vdW-DF2": -13.7, "RPBE": -14.0, "ωB97M-V on a cluster": -18.9}, "spread_in_decades": 5.2}, {"celsius": 250, "log10_per_second": {"r²SCAN+rVV10": -4.2, "HSE06-D3(BJ)": -3.8, "rev-vdW-DF2": -2.5, "RPBE": -2.7, "ωB97M-V on a cluster": -5.5}, "spread_in_decades": 3.0}, {"celsius": 600, "log10_per_second": {"r²SCAN+rVV10": 2.4, "HSE06-D3(BJ)": 2.7, "rev-vdW-DF2": 3.4, "RPBE": 3.3, "ωB97M-V on a cluster": 1.7}, "spread_in_decades": 1.7}]}]}, "notes": ["ωB97M-V on a cluster gave no energy for the adsorbed complex. That calculation wasn't run."], "states": {"about": "All of these are r²SCAN+rVV10's, unless a key names another method. An atom's number is its place in the cell, and a bonded neighbour is any atom within about 1.3 times the sum of the covalent radii, which at a saddle can be a mere contact. Energies count from the surface before the step, with any arriving gas far away. An imaginary wavenumber is from DFT's curvature along a direction that the optimiser's model gave, so its size is roughly a lower limit. Stiff vibrations are the harmonic ones above 1300 cm⁻¹, of the atoms around the reacting bonds alone. A slab's gap and edges are those of the whole thin slab at its k-points, surface states and underside included, so they aren't the material's own. Those points omit Γ, so they can overstate even the slab's gap, and serve only to compare states. Where a molecule has no bound empty level, its LUMO is a state of its box. The dipole is the whole cell's, and is positive where its positive end is on top. Bader's charges are left out where their basins were doubtful, and on a slab with covalent bonds between like atoms, where their signs can mislead. Hirshfeld's are on another scale, and are usually several times smaller. ", "in_order": [{"state": "the surface before the step", "is": "a minimum", "lengths_Å": {"Si53–Ge50": 2.46}, "stiff_vibrations_per_cm": [2036, 3805], "bonded_neighbours_Å": {"Ge50": "H75 1.54, Si47 2.40, Si42 2.41, Si53 2.46", "Si53": "O79 1.66, Ge46 2.39, Ge45 2.39, Ge50 2.46"}, "hirshfeld_charges_e": {"Ge50": 0.04, "Si53": 0.18}, "gap_eV": {"r²SCAN+rVV10": 1.49, "HSE06-D3(BJ)": 1.89}, "band_edges_from_the_vacuum_eV": {"r²SCAN+rVV10": {"highest_filled": -4.72, "lowest_empty": -3.24}, "HSE06-D3(BJ)": {"highest_filled": -4.99, "lowest_empty": -3.1}}, "dipole_e_Å": 0.22}, {"state": "the arriving gas", "is": "a molecule of H₂O", "lengths_Å": {"O85–H86": 0.96}, "stiff_vibrations_per_cm": [1629, 3778, 3882], "bonded_neighbours_Å": {"O85": "H86 0.96, H87 0.96", "H86": "O85 0.96"}, "hirshfeld_charges_e": {"O85": -0.31, "H86": 0.15}, "homo_lumo_gap_eV": {"r²SCAN+rVV10": 7.19, "HSE06-D3(BJ)": 7.95}}, {"state": "the adsorbed complex", "is": "a minimum off the path, the lowest that was found with the gas whole, which may lie at another site", "energy_eV": -0.67, "lengths_Å": {"O85–H86": 0.97, "O85–H80": 1.73, "H86–O82": 1.95}, "stiff_vibrations_per_cm": [1648, 2050, 3393, 3634, 3730], "bonded_neighbours_Å": {"H80": "O79 0.98", "O82": "H83 0.96, Si55 1.68", "O85": "H87 0.97, H86 0.97", "H86": "O85 0.97"}, "hirshfeld_charges_e": {"H80": 0.11, "O82": -0.27, "O85": -0.25, "H86": 0.12}, "gap_eV": {"r²SCAN+rVV10": 1.48, "HSE06-D3(BJ)": 1.88}, "dipole_e_Å": 0.08}, {"state": "the path's start", "is": "a minimum", "energy_eV": -0.57, "lengths_Å": {"Si53–O85": 3.76, "Ge50–H86": 4.54, "O85–H86": 0.96, "Si53–Ge50": 2.45}}, {"state": "the saddle", "is": "a saddle", "energy_eV": 0.67, "lengths_Å": {"Si53–O85": 1.88, "Ge50–H86": 2.34, "O85–H86": 0.99, "Si53–Ge50": 3.13}, "angles_deg": {"H86–O85–Si53": 107, "Ge50–Si53–O85": 70, "O85–H86–Ge50": 128, "Si53–Ge50–H86": 49}, "stiff_vibrations_per_cm": [1414, 1935, 3231, 3635, 3718], "bonded_neighbours_Å": {"Ge50": "H75 1.56, Si47 2.38, Si42 2.40", "Si53": "O79 1.68, O85 1.88, Ge45 2.39, Ge46 2.39", "O85": "H87 0.97, H86 0.99, Si53 1.88", "H86": "O85 0.99"}, "hirshfeld_charges_e": {"Ge50": -0.05, "Si53": 0.25, "O85": -0.13, "H86": 0.14}, "gap_eV": {"r²SCAN+rVV10": 1.5, "HSE06-D3(BJ)": 1.9}, "dipole_e_Å": 0.36}, {"state": "the path's end", "is": "a minimum", "energy_eV": -0.98, "lengths_Å": {"Si53–O85": 1.64, "Ge50–H86": 1.52, "O85–H86": 2.52, "Si53–Ge50": 4.28}, "stiff_vibrations_per_cm": [2068, 2147, 3724, 3794], "bonded_neighbours_Å": {"Ge50": "H86 1.52, H75 1.54, Si47 2.39, Si42 2.40", "Si53": "O85 1.64, O79 1.64, Ge46 2.38, Ge45 2.39", "O85": "H87 0.96, Si53 1.64", "H86": "Ge50 1.52"}, "hirshfeld_charges_e": {"Ge50": 0.1, "Si53": 0.3, "O85": -0.28, "H86": -0.06}, "gap_eV": {"r²SCAN+rVV10": 1.5, "HSE06-D3(BJ)": 1.91}, "dipole_e_Å": 0.12}]}, "structures": {"about": "Positions in Å of the reacting groups and the atoms that hold them, with the vacuum along +z. The minima and saddles are r²SCAN+rVV10's. The slab is periodic in its plane, so two bonded atoms may be printed a cell apart.", "the path's start": "Si42 6.97 6.83 13.85; Ge45 9.64 4.23 13.87; Ge46 12.36 6.98 13.95; Si47 9.77 9.62 13.92; Ge50 8.77 7.80 15.11; Si53 10.50 6.07 15.14; H75 8.37 8.15 16.55; O79 10.77 5.63 16.74; O85 8.18 5.54 18.05; H86 8.22 4.60 18.29; H87 9.06 5.71 17.68", "the saddle": "Si42 7.00 6.89 13.86; Ge45 9.63 4.22 13.84; Ge46 12.37 7.02 13.96; Si47 9.73 9.60 13.96; Ge50 8.76 7.82 15.20; Si53 10.96 5.59 15.26; H75 8.01 8.50 16.40; O79 12.00 4.56 16.07; O85 10.21 5.79 16.97; H86 9.35 6.26 16.86; H87 10.15 4.96 17.48", "the path's end": "Si42 6.95 6.87 13.87; Ge45 9.69 4.19 13.87; Ge46 12.39 6.96 13.96; Si47 9.75 9.66 13.95; Ge50 8.07 8.52 15.21; Si53 11.09 5.50 15.31; H75 6.97 9.61 15.31; O79 11.99 4.53 16.29; O85 10.21 6.43 16.33; H86 8.38 8.14 16.64; H87 9.75 5.99 17.06"}, "run_times": ["search for the step's paths with the learned potential PET-MAD and D3(BJ) (87 atoms): 2,823 s on 16 vCPUs (AMD EPYC).", "starts for a second search with the learned potential PET-MAD and D3(BJ) (87 atoms): 325 s on 8 vCPUs (AMD EPYC).", "searches for saddles and their ends with a learned potential, and not DFT (87 atoms): 70 s on one shared H100.", "search for the lowest product with the learned potential PET-MAD and D3(BJ) (87 atoms): 309 s on 16 vCPUs (AMD EPYC).", "first guesses at the step's saddles with the learned potential PET-MAD and D3(BJ) (87 atoms): 403 s on 16 vCPUs (AMD EPYC).", "relaxations with a learned potential, and not DFT (87 atoms): 34 s on one shared H100.", "checks of the proposed structures with the learned potential PET-MAD and D3(BJ) (87 atoms): 11 s on 8 vCPUs (Intel Xeon).", "single points of a molecule or a capped cluster in HSE06-D3(BJ), ωB97M-V, r²SCAN+rVV10, in a triple-zeta basis, in PySCF, 3 runs (24 to 27 atoms): 327 to 457 s each on 16 vCPUs (AMD EPYC, Intel Xeon).", "single points of a molecule or a capped cluster in HSE06-D3(BJ), ωB97M-V, r²SCAN+rVV10, in a triple-zeta basis, in PySCF (3 atoms): 12 s on 8 vCPUs (AMD EPYC)."]}